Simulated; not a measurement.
{"formula": "CaSb2F8", "space_group": "C2/m", "property": "large polarons", "method": {"name": "r²SCAN+rVV10, by Fröhlich's model and Feynman's solution of it, from the band masses, the Born charges and the vibrations at Γ, with the response to a field in r²SCAN", "program": "dft", "known_error": "In our tests on six simple semiconductors and halides, the electrons' coupling lay within 20% of the value that follows from measurements in five (listed by Devreese, arXiv:cond-mat/0004497) and was half of it in CuCl (whose measured phonon we took from memory), and holes, edges of d or f bands and compounds of Pb, Bi or Po weren't tested."}, "notes": ["Spin–orbit coupling is left out. Where an edge is made of the levels of Sb, other than s levels, it can change that carrier's mass severalfold, and the other values change with the mass.", "Masses are in electron masses, at the polar phonons' energy from each band edge, and α is the Fröhlich coupling. The model leaves out short-range forces, which can trap a carrier whatever its α.", "Here k is in the reciprocal vectors of the cell that is given.", "The remaining notes are on the crystal's structure and ground state.", "The gap of a halide in r²SCAN+rVV10 is typically 25 to 35% too narrow, by our tests."], "caution": "Some of these results are doubtful; see the notes after them.", "structure": {"cell": {"a": 9.615, "b": 7.192, "c": 5.158, "beta": 106.9}, "sites": [["Ca", "2a", 0, 0, 0], ["Sb", "4i", 0.3389, 0, 0.6805], ["F", "4i", 0.1377, 0, 0.7041], ["F", "4i", 0.3891, 0, 0.0806], ["F", "8j", 0.1554, 0.2121, 0.2395]], "relaxed_in": "r²SCAN+rVV10", "starting_structure": "a calculated one from the Alexandria database"}, "values": {"electron_frohlich_coupling": 5.28, "electron_polaron_binding_meV": 240, "electron_polaron_mass_m_e": null, "hole_frohlich_coupling": 12.1, "hole_polaron_binding_meV": null, "hole_polaron_mass_m_e": null, "mean_longitudinal_polar_phonon_meV": 42}, "ground_state": {"method": "r²SCAN+rVV10", "program": "dft", "energy_above_hull_meV_per_atom": 23, "magnetic_order": "none"}, "notes_on_the_results": {"notes": ["ε∞ is 2.58 and ε₀ is 13.0, and 1/ε∞ − 1/ε₀, as a mean over directions, is 0.302. The longitudinal polar modes that screen most lie between 15 and 73 meV. One mean stands for them only roughly.", "Electrons, at the zone-boundary point k = (0, 0, 0.5): the conductivity mass is 0.79, and α uses ⟨√m⟩² = 0.85. Summed over the polar modes, α is 5.28, and with a mean phonon of 42 meV the length √(ħ/2mω) is 10.3 Å. The polaron is bound by 240 meV, and its mass is 4.6. With the band's anisotropy, the coupling is taken to add to the polaron's mass as α = 5.76 would in a round band. The polaron's mass counts as no value, since at so strong a coupling it rises steeply with any error in α, and the carrier may trap itself.", "Holes, at Γ: the conductivity mass is 3.7, and α uses ⟨√m⟩² = 4.7. Summed over the polar modes, α is 12.09, and with a mean phonon of 42 meV the length √(ħ/2mω) is 4.4 Å. The polaron is bound by 766 meV, and its mass is 6800. With the band's anisotropy, the coupling is taken to add to the polaron's mass as α = 18.10 would in a round band. By direction and band, the masses run from about 1.9 to 34 or more, so one mass stands for them only roughly. The polaron's binding and mass count as no value, since so strongly coupled a carrier may well trap itself and hop, which a large polaron's model doesn't describe."]}, "run_times": {"this_property": ["r²SCAN+rVV10 finite-difference Γ-point phonons with their ground state (11 atoms, 60 k-points): 37 s on 16 vCPUs (AMD EPYC).", "r²SCAN DFPT permittivity and Born charges with their ground state (11 atoms, 60 k-points, further k-points of its own for the field's response): 9 s on 16 vCPUs (AMD EPYC).", "r²SCAN+rVV10 single point with band energies, 2 runs (11 atoms, 60 k-points, bands at 105 k-points): 7 to 8 s each on 16 vCPUs (AMD EPYC).", "Together these used 16 vCPU-minutes."]}}